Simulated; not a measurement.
{"formula": "C10H8CdN2O2S2", "space_group": "P2_1/c", "property": "Bader charges", "method": {"name": "r²SCAN+rVV10, with Bader's analysis of the density", "program": "our DFT code", "known_error": "In our tests on over 100 crystals, our DFT code's and VASP's mean charges of an element differed by 0.01 e in the median, and by about 0.3 e at most, in perchlorates, where our DFT code's match a calculation with all the electrons."}, "notes": ["Sites are numbered by element in the order of the structure's list, and are given only where an element's atoms differ by 0.05 e or more.", "A Bader charge is not an oxidation state: in a salt it's usually smaller, and in an alloy it also counts how the atoms share the space.", "Our own script averages the atoms' charges, and gives any maximum of the density on a bond between two like atoms of a non-metal or metalloid to those atoms.", "The remaining notes are on the crystal's structure and ground state.", "The gap in r²SCAN+rVV10 is typically 20 to 30% too narrow, by our tests."], "structure": {"cell": {"a": 9.93, "b": 3.749, "c": 14.427, "beta": 101.24}, "sites": [["N", "4e", 0.1539, 0.0127, 0.3728], ["H", "4e", 0.0662, 0.7445, 0.7493], ["H", "4e", 0.2855, 0.6868, 0.1938], ["H", "4e", 0.4828, 0.2417, 0.4452], ["H", "4e", 0.5023, 0.5718, 0.799], ["Cd", "2a", 0, 0, 0], ["C", "4e", 0.162, 0.6441, 0.7893], ["C", "4e", 0.2669, 0.1571, 0.4312], ["C", "4e", 0.2846, 0.6779, 0.7601], ["C", "4e", 0.3926, 0.1265, 0.401], ["C", "4e", 0.4027, 0.543, 0.818], ["O", "4e", 0.0311, 0.0156, 0.3972], ["S", "4e", 0.2541, 0.1461, 0.0363]], "relaxed_in": "r²SCAN+rVV10", "starting_structure": "a measured one from the Crystallography Open Database"}, "values": {"mean_charges_e": {"N": -0.74, "H": 0.1, "Cd": 1.17, "C": 0.12, "O": -0.7, "S": -0.15}, "charges_of_unlike_sites_e": {"H1": 0.13, "H2": 0.1, "H3": 0.1, "H4": 0.07, "C1": 0.4, "C2": 0.2, "C3": 0.02, "C4": 0.01, "C5": -0.02}, "mean_basin_volumes_Å3": {"N": 9.2, "H": 5.6, "Cd": 16.9, "C": 10.1, "O": 14.0, "S": 27.3}}, "ground_state": {"method": "r²SCAN+rVV10", "program": "our DFT code", "energy_above_hull_meV_per_atom": 351, "magnetic_order": "none"}, "run_times": {"this_property": ["Our DFT code, r²SCAN+rVV10 single point with Bader charges (50 atoms, 72 k-points): 29 s on 16 vCPUs (AMD EPYC)."]}}